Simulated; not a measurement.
{"formula": "Hg(NH2)Cl", "space_group": "Pmma", "property": "orbital make-up of the electronic states", "method": {"name": "r²SCAN+rVV10, with Löwdin's projections of the states", "program": "our DFT code", "known_error": "In our tests on 61 crystals, our DFT code and VASP agreed within 0.05 eV on a centre and 1 point on a share nine times in ten, but another choice of orbitals often changes a share by 10 to 60% of itself, and typically moves a centre by 0.1 eV, or by 0.3 for an early metal's d and 0.7 for a metal's p."}, "notes": ["Our DFT code projects the states on free atoms' orbitals, made orthogonal by Löwdin's method, and our own script averages over energy, so counts and shares are approximate.", "A shell's centre is the mean energy of the middle 80% of its filled states, over all its element's atoms, and its marks are the means around their 10% and 90% points. Its count includes its share of the bonds, so a formally empty shell has one too.", "What a shell has below the lowest energy that is counted, as in the 2s bands of N, O and F, is left out, so its count can be short.", "Energies are from the valence-band top, and states are counted down to −12 eV, or −17 for Hg 5d. A shell may have gaps between its marks, so its centre is a mean and needn't be a level. Weight in a distant band can pull a mark far out, and the centre too.", "The shares of the highest filled and the lowest empty state are means over any states that are degenerate with them. Those within 0.3 eV can differ, since a flatter band nearby can outweigh that state.", "These states are calculated without spin–orbit coupling, which would split Hg 5d.", "The remaining notes are on the crystal's structure and ground state.", "The gap in r²SCAN+rVV10 is typically 20 to 30% too narrow, by our tests."], "caution": "Some of these results are doubtful; see the notes after them.", "values": {"filled_shells": {"Hg 5d": {"electrons_per_atom": 9.8, "centre_eV": -5.55, "lower_mark_eV": -7.4, "upper_mark_eV": -3.9}, "N 2p": {"electrons_per_atom": 4.4, "centre_eV": -5.06, "lower_mark_eV": -7.7, "upper_mark_eV": -1.8}, "H 1s": {"electrons_per_atom": 0.4, "centre_eV": -6.57, "lower_mark_eV": -7.7, "upper_mark_eV": -3.9}, "Cl 3p": {"electrons_per_atom": 5.7, "centre_eV": -1.33, "lower_mark_eV": -3.2, "upper_mark_eV": -0.5}}, "shares_within_0.3_eV_of_the_valence_band_top_percent": {"Cl 3p": 65, "N 2p": 16, "Hg 5d": 12, "the rest": 7}, "shares_within_0.3_eV_of_the_conduction_band_bottom_percent": {"N 2p": 14, "H 1s": 10, "Hg 5d": 10, "Cl 3p": 2, "the rest": 64}, "shares_of_the_highest_filled_state_percent": {"Cl 3p": 64, "N 2p": 17, "Hg 5d": 13, "the rest": 6}, "shares_of_the_lowest_empty_state_percent": {"N 2p": 14, "Hg 5d": 11, "H 1s": 10, "the rest": 64}}, "structure": {"cell": {"a": 6.742, "b": 4.363, "c": 5.079}, "sites": [["Hg", "2a", 0, 0, 0], ["N", "2e", 0.25, 0, 0.2395], ["H", "4k", 0.25, 0.1875, 0.3613], ["Cl", "2f", 0.25, 0.5, 0.7226]], "relaxed_in": "r²SCAN+rVV10", "starting_structure": "a calculated one from the Materials Project"}, "ground_state": {"method": "r²SCAN+rVV10", "program": "our DFT code", "energy_above_hull_meV_per_atom": 124, "magnetic_order": "none"}, "notes_on_the_results": {"notes": ["The rest of the states lies in shells that aren't named, such as most elements' outer s, or in no orbital, as between the atoms. At the conduction-band bottom it is so large that the named shells are a poor description. Most metals' empty p shells aren't projected on, so their neighbours' counts and shares take in part of that weight."]}, "run_times": {"this_property": ["Our DFT code, r²SCAN+rVV10 single point with density of states (10 atoms, 120 k-points, 1,287-point k-mesh for the density of states): 12 s on 16 vCPUs (AMD EPYC)."]}}